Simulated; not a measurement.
{"material": "amorphous SiO₂/largely crystalline HfO₂ with an oxide layer of 50% La and 50% Lu, at 3.6×10¹⁴ cations/cm²", "family": "thinner and thicker dipole layers between amorphous silica and largely crystalline hafnia", "design": {"dopant": "Lu", "codopant": "La", "share": 50, "cations": 4}, "added_cations_1e14_per_cm2": {"La": 1.81, "Lu": 1.81}, "method": "Learned potentials made this structure. NEP89 quenched the two films, and PET-MAD relaxed them, and then, with every mass set to 25 u, melted the middle of the stack at 5000 K, held it at 3200 K for 4.5 ps, cooled it to 1400 K in 9 ps and then to 100 K, and relaxed it. r²SCAN at 500 eV (PAW, Γ point, dipole correction) then relaxed it for up to 12 steps, towards 0.12 eV/Å. Atoms tagged 0 stayed where the potentials put them, and those tagged 2 moved as one body. The undoped stacks' and crystalline oxides' values were calculated beforehand in the DFT code, with the same PAW files. A threshold shift is the vacuum step of a blank, which is the same stack with a layer of HfO₂, less this stack's. The blank's layer has as many cations as this one. What HSE06 adds to the blank is taken from a blank with eight. No cell was tested for whether bonds still join the silica to the hafnia.", "check_against_measurements": "At this dose the method failed its check. With La, Al and Y, mean shifts from the blank were 0.165 V off, where predicting no shift gives 0.166, though the three came out in the measured order. From the stack with no layer, which wasn't the check's zero, they were 0.05 V off. The measured values were interpolated or scaled from other doses, and the other elements and quantities are unchecked at this one. Measured with La alone, in other stacks: −55 mV for each 10¹⁴/cm² (Suarez-Segovia et al., IEEE Electron Device Letters), and −0.35 V from a cap of unknown dose (Sato et al., VLSI Symposium 2008). No measured shift was compared for Lu.", "limits": "There is no silicon channel, gate metal or fixed charge, and the layer was put at the interface by hand. The potentials have no explicit long-range electrostatics. PET-MAD's energies favour large dipoles more than r²SCAN's do, so it probably exaggerates differences between layers. The slab's free faces can set its gap. The melt's height is fixed by an assumed volume for each oxide, which the added thickness mostly repeats.", "note": "This is one small glass. Its step scatters from glass to glass by 0.6 to 1.2 V, depending on the layer, so only the mean of many is a prediction. A state's shares are as the DFT code divides it among the atoms, and another division would give other shares.", "zero_of_the_shifts": "The blank only adds HfO₂ to HfO₂, which should shift nothing, yet its vacuum step lies 0.21 ± 0.05 V from that of the stack with no layer, for an unknown cause. So the zero of these shifts is unsure by about that much, and those from the blank were mostly more negative than the measured ones.", "threshold_shift_of_all_cells_V": {"mean": -0.319, "standard_error": 0.07, "cells": 128, "mean_from_the_stack_with_no_layer": -0.106}, "r2SCAN": {"vacuum_step_hafnia_less_silica_eV": -0.773, "slab_gap_eV": 3.979, "highest_filled_state_shares": {"O": 0.94, "Si": 0.0, "Hf": 0.06, "La": 0.0, "Lu": 0.01}, "lowest_empty_state_shares": {"O": 0.48, "Si": 0.0, "Hf": 0.51, "La": 0.01, "Lu": 0.0}, "threshold_shift_V": -1.045, "largest_force_left_eV_per_angstrom": 0.049, "dopants": {"La": {"effective_coordination_number": 6.81, "oxygen_bond_angstrom": 2.487, "share_of_its_oxygens_on_Si": 0.46, "share_of_its_oxygens_on_Hf": 0.69}, "Lu": {"effective_coordination_number": 5.5, "oxygen_bond_angstrom": 2.199, "share_of_its_oxygens_on_Si": 0.6, "share_of_its_oxygens_on_Hf": 0.3}}, "Si_O_Si_bridges": 43, "oxygens_on_one_Si": 10, "O_O_bonds": 0}, "structure_from_the_learned_potentials": {"cell_angstrom": [10.5, 10.5, 28.0], "elements": "O O O Si O O Si Si O O O O O O Si O O Si Si O O O Si O O Si Si Si Si O O O Si Si O O O O O O O O O Si O Si O O O O O O Si Si Si O Si O Si O Si O O Si O Si Si O O O O O O O Hf Hf O O O Hf O O O Hf O Hf Hf O O O O Hf O Hf O O Hf O Hf O Hf O O Hf O Hf O O O O O O Hf O O O O Hf Hf Hf O O O O O Hf O Hf O O O Hf Hf Hf O O Hf O Hf O O O O O O O O O La Lu La Lu O O", "tags": "0101010001001100011110011111000000101000011100110011001110000000111100112121111221111222211111112111122221221222211122112221111212112112212211211111111111", "positions_angstrom": [[1.491, 1.993, 8.856], [2.09, 4.516, 10.11], [9.067, 2.102, 5.35], [6.442, 9.139, 10.912], [9.126, 8.83, 7.508], [5.596, 5.152, 13.886], [10.117, 4.784, 8.232], [3.852, 3.66, 6.519], [1.049, 8.034, 7.574], [5.121, 8.571, 10.161], [8.272, 7.332, 5.507], [5.706, 0.946, 8.077], [7.463, 2.315, 9.595], [0.328, 10.162, 8.946], [5.2, 6.271, 7.133], [8.322, 10.027, 5.312], [3.523, 3.583, 8.079], [0.65, 0.932, 9.868], [4.211, 4.848, 13.13], [4.072, 5.48, 11.611], [5.638, 0.556, 14.655], [2.605, 4.09, 5.606], [10.39, 8.672, 8.51], [1.19, 0.297, 11.297], [10.38, 4.514, 13.986], [8.747, 2.968, 10.34], [4.907, 10.282, 13.447], [2.645, 5.898, 10.948], [1.323, 4.971, 5.981], [8.034, 4.657, 5.704], [4.728, 7.453, 6.128], [4.507, 6.543, 8.581], [7.152, 0.854, 8.828], [3.943, 8.838, 6.423], [2.755, 7.317, 10.144], [4.949, 4.838, 6.429], [9.718, 4.343, 9.759], [9.481, 3.463, 7.528], [6.614, 1.457, 5.631], [8.233, 0.871, 7.609], [0.058, 4.29, 5.242], [7.185, 10.195, 9.909], [4.13, 3.245, 13.023], [3.974, 7.905, 9.246], [1.112, 4.947, 7.609], [1.286, 8.006, 5.962], [9.871, 1.798, 10.339], [3.399, 2.341, 10.606], [4.82, 10.1, 5.997], [6.773, 6.34, 7.394], [8.578, 3.564, 11.81], [9.954, 7.78, 9.785], [9.26, 3.594, 5.91], [5.319, 1.043, 6.486], [2.65, 3.107, 9.37], [1.603, 9.139, 13.502], [3.18, 2.185, 12.24], [9.29, 6.03, 7.592], [9.034, 8.709, 5.883], [0.013, 8.662, 5.234], [8.076, 6.075, 6.511], [2.578, 8.879, 5.573], [1.52, 6.485, 5.484], [8.101, 0.973, 5.986], [3.732, 0.732, 12.754], [0.547, 10.015, 12.628], [9.221, 7.772, 11.259], [9.884, 9.005, 12.081], [3.565, 8.89, 8.002], [4.25, 2.17, 6.09], [1.669, 2.703, 12.646], [9.381, 6.352, 11.986], [6.932, 5.527, 22.06], [2.185, 3.496, 16.327], [4.22, 5.764, 22.16], [4.549, 8.812, 18.436], [3.941, 10.123, 16.955], [3.386, 9.583, 20.026], [9.114, 7.165, 14.834], [4.336, 1.862, 22.199], [8.244, 0.413, 22.202], [9.826, 0.074, 17.858], [2.096, 0.935, 15.533], [9.107, 2.04, 18.022], [1.502, 6.062, 12.048], [7.001, 7.455, 21.374], [1.437, 3.72, 20.591], [5.298, 7.477, 22.593], [0.017, 3.645, 22.179], [2.101, 0.984, 18.713], [3.332, 7.183, 18.613], [2.892, 1.827, 17.153], [2.882, 7.477, 15.915], [9.794, 10.456, 15.636], [8.224, 1.516, 19.808], [10.33, 0.508, 13.733], [9.594, 9.235, 21.995], [9.525, 3.896, 18.14], [2.7, 5.621, 17.49], [0.74, 5.864, 16.881], [6.194, 4.046, 16.923], [8.06, 8.213, 22.766], [8.347, 6.337, 20.229], [9.21, 5.264, 21.754], [5.727, 2.111, 20.766], [2.554, 9.441, 15.377], [2.75, 2.271, 21.118], [4.93, 5.552, 20.345], [6.161, 10.376, 18.488], [2.365, 5.177, 21.597], [3.014, 0.154, 22.359], [8.519, 9.168, 20.285], [6.422, 4.033, 20.612], [3.217, 5.688, 14.106], [4.861, 2.3, 16.957], [8.665, 7.462, 17.734], [10.293, 6.924, 22.24], [4.209, 9.091, 21.829], [4.718, 6.824, 15.155], [6.058, 0.634, 16.627], [4.667, 3.812, 22.674], [5.528, 0.172, 22.32], [8.055, 3.452, 21.658], [0.62, 9.046, 16.019], [9.969, 1.88, 16.106], [7.568, 7.74, 15.958], [7.391, 2.172, 16.901], [9.421, 1.956, 21.536], [4.554, 5.269, 16.621], [0.242, 0.507, 22.147], [0.51, 7.441, 18.989], [9.82, 5.796, 18.274], [6.864, 0.272, 20.694], [9.665, 8.834, 18.687], [7.895, 9.802, 15.985], [2.913, 7.505, 22.055], [1.723, 0.375, 20.626], [7.372, 5.397, 16.096], [1.329, 6.982, 20.848], [5.834, 8.926, 20.426], [0.239, 2.031, 20.017], [0.103, 5.288, 20.18], [0.871, 8.951, 20.962], [6.772, 4.198, 18.723], [4.195, 8.975, 14.163], [7.591, 8.024, 11.166], [2.339, 4.309, 18.903], [5.954, 9.847, 12.272], [0.841, 6.723, 14.474], [0.216, 4.387, 11.898], [7.927, 5.426, 13.652], [0.922, 2.774, 14.785], [5.635, 7.869, 16.876], [6.469, 7.449, 14.358]]}, "structure_after_r2SCAN": {"cell_angstrom": [10.5, 10.5, 28.0], "elements": "O O O Si O O Si Si O O O O O O Si O O Si Si O O O Si O O Si Si Si Si O O O Si Si O O O O O O O O O Si O Si O O O O O O Si Si Si O Si O Si O Si O O Si O Si Si O O O O O O O Hf Hf O O O Hf O O O Hf O Hf Hf O O O O Hf O Hf O O Hf O Hf O Hf O O Hf O Hf O O O O O O Hf O O O O Hf Hf Hf O O O O O Hf O Hf O O O Hf Hf Hf O O Hf O Hf O O O O O O O O O La Lu La Lu O O", "tags": "0101010001001100011110011111000000101000011100110011001110000000111100112121111221111222211111112111122221221222211122112221111212112112212211211111111111", "positions_angstrom": [[1.491, 1.993, 8.856], [2.092, 4.546, 10.058], [9.067, 2.102, 5.35], [6.493, 9.139, 10.859], [9.126, 8.83, 7.508], [5.695, 5.226, 13.806], [10.117, 4.784, 8.232], [3.852, 3.66, 6.519], [1.049, 8.034, 7.574], [5.167, 8.549, 10.14], [8.272, 7.332, 5.507], [5.706, 0.946, 8.077], [7.448, 2.299, 9.617], [0.304, 10.172, 8.921], [5.2, 6.271, 7.133], [8.322, 10.027, 5.312], [3.523, 3.583, 8.079], [0.641, 0.942, 9.831], [4.298, 4.946, 13.066], [4.139, 5.496, 11.51], [5.743, 0.768, 14.447], [2.605, 4.09, 5.606], [10.39, 8.672, 8.51], [1.272, 0.328, 11.209], [10.423, 4.679, 13.881], [8.737, 2.958, 10.356], [4.989, 10.428, 13.312], [2.692, 5.911, 10.893], [1.323, 4.971, 5.981], [8.034, 4.657, 5.704], [4.728, 7.453, 6.128], [4.507, 6.543, 8.581], [7.152, 0.854, 8.828], [3.943, 8.838, 6.423], [2.764, 7.348, 10.119], [4.949, 4.838, 6.429], [9.708, 4.334, 9.744], [9.481, 3.463, 7.528], [6.614, 1.457, 5.631], [8.233, 0.871, 7.609], [0.058, 4.29, 5.242], [7.254, 10.131, 9.819], [4.124, 3.345, 13.012], [3.996, 7.917, 9.239], [1.112, 4.947, 7.609], [1.286, 8.006, 5.962], [9.86, 1.79, 10.324], [3.472, 2.411, 10.552], [4.82, 10.1, 5.997], [6.773, 6.34, 7.394], [8.583, 3.588, 11.806], [9.972, 7.742, 9.738], [9.26, 3.594, 5.91], [5.319, 1.043, 6.486], [2.644, 3.12, 9.351], [1.674, 9.231, 13.394], [3.22, 2.283, 12.175], [9.29, 6.03, 7.592], [9.034, 8.709, 5.883], [0.013, 8.662, 5.234], [8.076, 6.075, 6.511], [2.578, 8.879, 5.573], [1.52, 6.485, 5.484], [8.101, 0.973, 5.986], [3.77, 0.827, 12.646], [0.599, 10.069, 12.516], [9.26, 7.795, 11.206], [9.961, 9.033, 11.972], [3.565, 8.89, 8.002], [4.25, 2.17, 6.09], [1.698, 2.788, 12.516], [9.462, 6.368, 11.879], [7.071, 5.863, 21.798], [2.36, 3.726, 16.136], [4.359, 6.1, 21.898], [4.704, 9.129, 18.223], [4.04, 10.398, 16.736], [3.523, 9.931, 19.768], [9.212, 7.433, 14.601], [4.476, 2.197, 21.937], [8.383, 0.748, 21.94], [9.928, 0.415, 17.658], [2.166, 1.148, 15.311], [9.25, 2.379, 17.795], [1.564, 6.08, 11.996], [7.14, 7.79, 21.111], [1.577, 4.056, 20.328], [5.437, 7.813, 22.331], [0.157, 3.98, 21.917], [2.245, 1.326, 18.464], [3.457, 7.532, 18.432], [3.082, 2.037, 16.884], [2.969, 7.7, 15.759], [9.907, 10.714, 15.469], [8.336, 1.869, 19.552], [10.353, 0.589, 13.539], [9.733, 9.57, 21.733], [9.671, 4.225, 17.877], [2.838, 5.981, 17.289], [0.86, 6.132, 16.665], [6.313, 4.329, 16.689], [8.2, 8.548, 22.504], [8.486, 6.673, 19.967], [9.349, 5.6, 21.491], [5.866, 2.447, 20.504], [2.625, 9.653, 15.248], [2.89, 2.607, 20.856], [5.069, 5.887, 20.083], [6.296, 10.702, 18.233], [2.505, 5.513, 21.335], [3.154, 0.489, 22.097], [8.658, 9.504, 20.022], [6.561, 4.369, 20.349], [3.333, 5.882, 13.978], [5.026, 2.58, 16.7], [8.808, 7.827, 17.485], [10.432, 7.26, 21.977], [4.348, 9.427, 21.567], [4.817, 7.081, 14.965], [6.256, 0.938, 16.384], [4.806, 4.147, 22.412], [5.667, 0.508, 22.057], [8.194, 3.787, 21.396], [0.715, 9.304, 15.96], [10.05, 2.157, 15.859], [7.677, 8.013, 15.724], [7.541, 2.487, 16.638], [9.56, 2.292, 21.274], [4.691, 5.573, 16.468], [0.381, 0.842, 21.885], [0.663, 7.734, 18.731], [9.917, 6.121, 18.038], [7.003, 0.607, 20.432], [9.853, 9.154, 18.44], [8.005, 10.086, 15.752], [3.052, 7.84, 21.793], [1.862, 0.711, 20.364], [7.532, 5.702, 15.943], [1.469, 7.318, 20.586], [5.974, 9.261, 20.164], [0.36, 2.374, 19.739], [0.225, 5.608, 19.918], [1.011, 9.286, 20.7], [6.92, 4.494, 18.468], [4.288, 9.132, 14.037], [7.63, 8.024, 11.156], [2.479, 4.689, 18.689], [6.018, 9.966, 12.143], [0.932, 6.892, 14.308], [0.242, 4.44, 11.806], [8.026, 5.548, 13.563], [1.053, 3.032, 14.671], [5.756, 8.164, 16.645], [6.565, 7.622, 14.137]]}, "run_times": ["melt and quench of 2 cells with the learned potential PET-MAD, 64 runs (154 atoms): 2,233 to 4,545 s each on 4 vCPUs (AMD EPYC, Intel Xeon).", "r²SCAN relaxation, 128 runs (154 atoms): 103 to 852 s each on 16 vCPUs (AMD EPYC, Intel Xeon).", "HSE06 single point, 4 runs (154 atoms): 422 to 694 s each on 16 vCPUs (AMD EPYC)."]}